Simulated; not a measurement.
{"formula": "K2CdCl3F", "space_group": "Immm", "property": "spin–orbit splittings at the band edges", "method": {"name": "r²SCAN with spin–orbit coupling", "program": "dft", "known_error": "In our tests on 11 semiconductors with no atom heavier than tellurium, r²SCAN's split-off energies were typically 5% under the measured ones (in Carrier and Wei, arXiv:cond-mat/0403409), while its gaps are usually too narrow, and its spin splittings have had only one test against measurement (Sakano et al., arXiv:1205.3005)."}, "notes": ["The bands, and so the gap, were made self-consistent with spin–orbit coupling, with no atom moved.", "The crystal has an inversion, which with time reversal keeps every level twofold, so no band's spins are split.", "Coordinates of k are in the reciprocal axes of the conventional cell.", "The remaining notes are on the crystal's structure and ground state.", "The gap of a halide in r²SCAN+rVV10 is typically 25 to 35% too narrow, by our tests."], "values": {"r²SCAN_gap_without_the_coupling_eV": 4.27, "r²SCAN_gap_with_the_coupling_eV": 4.26, "valence_top_at": "zone-boundary point k = (0.5, 0.5, 0)", "conduction_bottom_at": "Γ", "valence_spin_splitting_meV": 0, "valence_spin_splitting_coefficient_α_eV_Å": 0, "conduction_spin_splitting_meV": 0, "conduction_spin_splitting_coefficient_α_eV_Å": 0}, "structure": {"cell": {"a": 4.356, "b": 5.111, "c": 15.972}, "sites": [["K", "4i", 0, 0, 0.3569], ["Cd", "2a", 0, 0, 0], ["Cl", "2d", 0.5, 0, 0.5], ["Cl", "4i", 0, 0, 0.1647], ["F", "2b", 0, 0.5, 0.5]], "relaxed_in": "r²SCAN+rVV10", "starting_structure": "a calculated one from the Alexandria database"}, "ground_state": {"method": "r²SCAN+rVV10", "program": "dft", "energy_above_hull_meV_per_atom": 35, "magnetic_order": "none"}, "notes_on_the_results": {"notes": ["Without the coupling, neither edge is a threefold level that lies clear of the other bands, so no split-off energy is given."]}, "run_times": {"this_property": ["r²SCAN single point, 2 runs (7 atoms): 6 s (64 k-points) and 21 s (240 k-points) on 4 vCPUs (Intel Xeon).", "r²SCAN single point with band energies, 2 runs (7 atoms, 64 k-points): 6 s (bands at 9 k-points) and 10 s (bands at 60 k-points) on 4 vCPUs (Intel Xeon).", "r²SCAN+SOC single point with band energies (7 atoms, 64 k-points, with a search for the band edges over many further k-points): 10 s on 16 vCPUs (Intel Xeon).", "Together these used 5.5 vCPU-minutes."]}}